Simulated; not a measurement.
{"formula": "TiCrC2", "space_group": "P6_3/mmc", "property": "surface energy and work function", "of": {"face": "(1 0 -1 1)", "termination": "half a plane of Cr, with half a plane of C at 0.53 Å, half a plane of C at 0.94 Å, half a plane of Ti at 1.03 Å, half a plane of C at 1.11 Å, half a plane of C at 1.52 Å, half a plane of Cr at 2.05 Å and Ti at 2.26 Å beneath it as cut"}, "method": {"name": "r²SCAN on a slab", "program": "dft"}, "notes": ["The cut isn't flat, but goes round some atoms.", "The slab is bare and stoichiometric. A learned potential (PET-OMat) chose its cut and starting positions, from which r²SCAN relaxed it, with its middle held.", "The remaining notes are on the crystal's structure and ground state.", "r²SCAN puts the magnetic metals Cr, Fe and Co too low in energy beside many of their compounds, so one that has been made can seem unstable, most of all where that element is among its competing phases."], "caution": "Some of these results are doubtful; see the notes after them.", "structure": {"cell": {"a": 2.941, "c": 9.715}, "sites": [["Ti", "2a", 0, 0, 0], ["Cr", "2c", "1/3", "2/3", 0.25], ["C", "4f", "1/3", "2/3", 0.6326]], "relaxed_in": "r²SCAN", "starting_structure": "a calculated one from the Alexandria database", "slab": {"atoms": 160, "thickness_A": 12.3, "surface_cell": {"a": 5.89, "b": 20.09, "gamma": 90.0}}}, "values": {"surface_energy_J_per_m2": null, "work_function_eV": null}, "ground_state": {"method": "r²SCAN", "program": "dft", "energy_above_hull_meV_per_atom": 60, "magnetic_order": "antiferromagnetic"}, "notes_on_the_results": {"notes": ["Those differ slightly, which adds to the error of any difference between the runs, and can by itself fail a check.", "The slab, or the cell that it's set against, may not have kept the crystal's state of spins and orbitals. More than 3.5 Å below the face, neighbouring atoms move 0.5 Å against each other as the slab relaxes, so it may no longer be a piece of this crystal. So its figures are unreliable, and none is given as a value.", "The cut breaks 23.7 Ti–Cr (2.96 Å), 16.9 Ti–C (2.13 Å), 13.5 Cr–C (2.04 Å), 13.5 Cr–Cr (2.94 Å) and 13.5 Ti–Ti (2.94 Å) bonds per nm², for the two new faces together.", "The remaining notes are on the crystal's structure and ground state.", "DFT often gives a metal weak moments that the real one lacks, so this one's may not be real."], "on_the_method": {"known_error": "None applies, since it gives no value."}}, "run_times": {"this_property": ["The learned potential PET-OMat, first guess at the structure, which DFT may not use (32 atoms): 11 s on 4 vCPUs (Intel Xeon).", "The learned potential PET-OMat, screening and relaxations of candidate slabs, 5 runs: from 13 s (at most 96 atoms) to 3.1 min (at most 164 atoms, 1 face) on 16 vCPUs (AMD EPYC), summing to 7.7 min.", "r²SCAN relaxation in a fixed cell (64 atoms, 28 k-points, spin-polarised, cell with vacuum, 6 steps): 14 min on 16 vCPUs (AMD EPYC).", "r²SCAN single point, 2 runs (spin-polarised): 5 s (64 atoms, 60 k-points, cell with vacuum) and 6 s (32 atoms, 780 k-points) on one H100 GPU.", "r²SCAN relaxation in a fixed cell, with its SCF unconverged (160 atoms, 14 k-points, spin-polarised, cell with vacuum): 67 min on 32 vCPUs (AMD EPYC).", "r²SCAN relaxation in a fixed cell, with its SCF unconverged (160 atoms, 14 k-points, spin-polarised, cell with vacuum): 10 min on one H100 GPU.", "r²SCAN relaxation in a fixed cell, out of memory (160 atoms, 14 k-points, spin-polarised, cell with vacuum): 8 s on 32 vCPUs (AMD EPYC).", "r²SCAN relaxation in a fixed cell, 4 runs (spin-polarised, cell with vacuum): from 3.1 min (64 atoms, 56 k-points, 6 steps) to 16 min (160 atoms, 14 k-points, 6 steps) on 16 vCPUs (AMD EPYC), summing to 41 min.", "r²SCAN single point, 6 runs (spin-polarised): from 1.8 min (32 atoms, 770 k-points) to 19 min (160 atoms, 30 k-points, cell with vacuum) on 16 vCPUs (AMD EPYC), summing to 47 min.", "Together these used 65 vCPU-hours and 10 min of an H100.", "These runs were for 6 cuts of its faces together."]}}